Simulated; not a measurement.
{"formula": "CsGaCr2O8", "space_group": "P-3m1", "property": "relaxed structure and formation energy", "method": {"name": "r²SCAN", "program": "dft", "known_error": "On oxides and halides in our tests, it missed measured formation enthalpies by 0.07 eV per atom and volumes by 1% on average. Its competing phases and elements may have used any of our builds. Put on one zero, their energies agreed within 0.13 meV per atom in nine of ten, but about one magnetic run in fifty ended in another state."}, "notes": ["The hull is built from a list of measured and predicted phases of these elements, in the same method. Most of those were relaxed by a learned potential and then loosely by DFT, which in a few left the potential's cell as it was.", "In our tests the cohesive energies of 22 transition metals missed by 0.4 eV per atom on average, and a compound carries its elements' errors in proportion.", "A label such as O1 counts that element's sites, in the structure's order.", "In a chromate or an alkali metal's vanadate, the gap in r²SCAN can be too wide, as four were by 15 to 23% in our tests."], "caution": "Some of these results are doubtful; see the notes after them.", "values": {"formation_energy_eV_per_atom": -1.968, "energy_above_hull_meV_per_atom": 8, "cohesive_energy_eV_per_atom": 4.74, "band_gap_eV": 2.8, "gap_is_direct": false, "least_direct_gap_eV": 2.85, "density_g_per_cm3": 3.52, "volume_Å3_per_atom": 17.09, "magnetic_order": "none", "dimensions_of_bonding": 3, "is_polar": false, "nearest_neighbours_Å": {"Cr–O": 1.6, "Ga–O": 1.95, "Cs–O": 3.22}, "neighbours": {"Cs": "12 O (6 at 3.22 and 6 at 3.27 Å)", "Ga": "6 O at 1.95 Å [GaO₆ octahedron]", "Cr": "4 O (1 at 1.60 and 3 at 1.65 Å) [CrO₄ tetrahedron]", "O1": "1 Cr at 1.60 Å and 3 Cs at 3.22 Å", "O2": "1 Cr at 1.65 Å, 1 Ga at 1.95 Å (Cr–O–Ga 161°) and 1 Cs at 3.27 Å"}, "shortest_distances_of_other_pairs_Å": {"Ga–Cr": 3.55, "Cs–Cr": 3.92}, "lowest_mixture_of_other_formulas": [{"formula": "CsCr3O8", "space_group": "C2/m", "share_of_atoms": 0.5, "formation_energy_eV_per_atom": -2.076, "structure_is_by_analogy": true}, {"formula": "Cs2Cr2O7", "space_group": "C2/c", "share_of_atoms": 0.229, "formation_energy_eV_per_atom": -2.046, "structure_is_by_analogy": true}, {"formula": "Ga2O3", "space_group": "C2/m", "share_of_atoms": 0.208, "formation_energy_eV_per_atom": -2.087, "structure_is_from": "the Materials Project"}, {"formula": "O2", "space_group": "C2/m", "share_of_atoms": 0.062, "formation_energy_eV_per_atom": -0.028, "structure_is_from": "the Materials Project"}], "energy_above_that_mixture_meV_per_atom": -24}, "structure": {"cell": {"a": 5.42, "c": 8.063}, "sites": [["Cs", "1a", 0, 0, 0], ["Ga", "1b", 0, 0, 0.5], ["Cr", "2d", "1/3", "2/3", 0.2923], ["O", "2d", "1/3", "2/3", 0.0939], ["O", "6i", 0.1664, 0.8336, 0.3558]], "relaxed_in": "r²SCAN", "before_relaxation": {"source": "a guess, made by putting other elements into a known structure and scaling its cell", "space_group": "P-3m1", "cell": {"a": 5.495, "c": 7.285}, "sites": [["Cs", "1a", 0, 0, 0], ["Ga", "1b", 0, 0, 0.5], ["Cr", "2d", "1/3", "2/3", 0.2702], ["O", "2d", "1/3", "2/3", 0.0312], ["O", "6i", 0.1568, 0.8432, 0.3482]]}}, "notes_on_the_results": {"notes": ["DFT reaches this structure both by itself and after a learned potential has taken the relaxation's first steps. No distortion of lower symmetry was looked for, except any that an order of spins or orbitals brings, so the crystal may be unstable against one.", "The crystal's relaxation moved far from the starting structure.", "Through its 6 O, Ga shares corners with 6 Cr. Through its 4 O, Cr shares corners with 3 Ga. That count leaves out Cs.", "The formation energy is relative to bcc Cs, α-Ga, antiferromagnetic bcc Cr and O₂ molecules.", "The crystal lies 8 meV per atom above another structure of this formula, one from Alexandria in space group P-3. That structure has a formation energy of −1.975 eV per atom and 16.4 Å³ per atom, and is listed with 12 atoms in its primitive cell. On its own mesh of k-points, that structure's gap is 2.9 eV in r²SCAN.", "The CsCr₃O₈ in the mixture lies 7 meV per atom below a measured form, which is in space group Pnma (COD 1542252).", "No lower state came from starting with parallel or opposed spins.", "The band gap is indirect, from Γ to M. The least direct gap lies at Γ."]}, "run_times": {"relaxation_and_ground_state": ["The learned potential PET-OMat, first guess at the structure, which DFT may not use (12 atoms): 8 s on 4 vCPUs (Intel Xeon).", "r²SCAN single point, 9 runs: from 10 s (12 atoms, 36 k-points, light settings) to 43 s (24 atoms, 54 k-points, spin-polarised, light settings) on 4 vCPUs (Intel Xeon), summing to 4.2 min.", "r²SCAN single point (24 atoms, 72 k-points, spin-polarised, light settings): 35 s on 16 vCPUs (Intel Xeon).", "r²SCAN relaxation, 3 runs (12 atoms): from 12 s (36 k-points, 2 steps) to 22 s (36 k-points, 6 steps) on 4 vCPUs (Intel Xeon), summing to 56 s.", "r²SCAN single point with band energies, 2 runs (12 atoms, 75 k-points): 8 s (bands at 14 k-points) and 30 s (bands at 38 k-points) on 4 vCPUs (Intel Xeon).", "Together these used 33 vCPU-minutes."]}}